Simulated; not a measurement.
{"formula": "Ba3Pd2Sn4", "space_group": "C2/m", "property": "plasma frequency and Fermi velocity", "method": {"name": "r²SCAN", "program": "The DFT code and BoltzTraP2 26.3.1", "known_error": "In our tests on 28 metals, its plasma frequencies missed the measured ones by 13% in the median and were mostly too high, most of all in the magnets Fe and FeSn, at 1.7 and 2.6 times the measured."}, "notes": ["BoltzTraP2 interpolated the bands from 4537 irreducible k-points. The sums over the Fermi surface are at 300 K, without spin–orbit coupling. The plasma frequency is Drude's, unscreened. All electrons are taken to have one mean free path λ, which isn't calculated. Correlations that make electrons heavier are left out."], "values": {"plasma_frequency_eV": 2.91, "rms_fermi_velocity_1e5_m_per_s": 4.55, "resistivity_times_mean_free_path_1e-16_ohm_m2": 30.7, "lowest_plasma_frequency_eV": 0.98, "highest_plasma_frequency_eV": 3.83, "resistivity_times_mean_free_path_along_best_axis_1e-16_ohm_m2": 16.8, "resistivity_times_mean_free_path_along_worst_axis_1e-16_ohm_m2": 165}, "structure": {"cell": {"a": 13.191, "b": 4.602, "c": 9.703, "beta": 97.75}, "sites": [["Ba", "2a", 0, 0, 0], ["Ba", "4i", 0.3296, 0, 0.3432], ["Pd", "4i", 0.3933, 0, 0.7224], ["Sn", "4i", 0.0507, 0, 0.377], ["Sn", "4i", 0.2761, 0, 0.9243]], "relaxed_in": "r²SCAN", "starting_structure": "a calculated one from the Alexandria database"}, "ground_state": {"method": "r²SCAN", "program": "dft", "energy_above_hull_meV_per_atom": 50, "magnetic_order": "none"}, "notes_on_the_results": {"notes": ["The plasma frequency is 3.83 eV along b, 3.13 at 21° from [10−1] and 0.98 at 3° from [101], with a root mean square of 2.91. On their own k-mesh, these sums have 0.51 states per eV and atom at the Fermi level.", "The resistivity times λ is 16.8 × 10⁻¹⁶ Ω m² along b, 31.0 at 23° from [10−1] and 165 at 6° from [101], with a harmonic mean of 30.7."]}, "run_times": {"this_property": ["r²SCAN single point with band energies, 11 runs (9 atoms, 162 k-points): from 13 s (bands at 72 k-points) to 47 s (bands at 1,567 k-points) on 16 vCPUs, summing to 5.3 min.", "BoltzTraP2, band interpolation and Boltzmann transport, 4 runs (9 atoms, 5 bands): from 3 s (72 irreducible k-points) to 15 s (1,567 irreducible k-points) on 4 vCPUs (AMD EPYC), summing to 26 s.", "BoltzTraP2, band interpolation and Boltzmann transport (9 atoms, 5 bands, 4,537 irreducible k-points): 81 s on 32 vCPUs (AMD EPYC).", "Together these used 2.2 vCPU-hours."]}}